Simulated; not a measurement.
{"formula": "BaAg2In2", "space_group": "C2/c", "property": "electric field gradients and quadrupole couplings", "method": {"name": "r²SCAN", "program": "dft", "known_error": "In our tests on 74 crystals, 83 quadrupole couplings of various elements lay typically 10% from the measured ones, and within 25% four times in five, though small ones can be far off."}, "notes": ["The gradients are for atoms at rest. Vzz is the tensor's principal value of largest size. A coupling is the size of eQVzz/h, for the isotope's tabulated quadrupole moment Q (Stone, IAEA, INDC(NDS)-0833, 2021).", "Spin–orbit coupling is left out, which can move the gradients at and beside In. In our tests it moved some heavy elements' by next to nothing, and Bi's in Bi₂Se₃ by over half."], "caution": "Some of these results are doubtful; see the notes after them.", "values": {"sites": {"Ba": {"Vzz_1e21_V_per_m2": 5.87, "asymmetry": 0.47, "isotope": "137Ba", "quadrupole_coupling_size_MHz": 33.5, "highest_NQR_line_MHz": 17.4}, "Ag": {"Vzz_1e21_V_per_m2": 9.43, "asymmetry": 0.16}, "In": {"Vzz_1e21_V_per_m2": -10.6, "asymmetry": 0.52, "Vzz_axis": "towards a neighbouring Ag", "isotope": "115In", "quadrupole_coupling_size_MHz": 197, "highest_NQR_line_MHz": 32.2}}}, "structure": {"cell": {"a": 12.43, "b": 6.156, "c": 9.039, "beta": 126.67}, "sites": [["Ba", "4e", 0, 0.1199, 0.25], ["Ag", "8f", 0.0745, 0.3816, 0.9488], ["In", "8f", 0.21, 0.37, 0.7781]], "relaxed_in": "r²SCAN", "starting_structure": "a calculated one from the Alexandria database"}, "ground_state": {"method": "r²SCAN", "program": "dft", "energy_above_hull_meV_per_atom": 61, "magnetic_order": "none"}, "notes_on_the_results": {"notes": ["By Löwdin's projections, In's p orbital along the axis of Vzz holds 0.87 electrons, and the two across it 0.71 each on average. These counts move charge from anions to cations, so they compare only between sites with like neighbours, and to about 0.03 electron. In our tests an imbalance of under 0.2 electron followed the gradient poorly.", "At Ba and Ag, a coarser mesh of k-points may change the gradient by up to a quarter, or by 0.04 × 10²¹ V/m² where it is small.", "The remaining notes are on the crystal's structure and ground state.", "Another structure of this formula, one built by analogy with a form of BaAu₂In₂, in space group Pnma, lies 31 meV per atom below the crystal."]}, "run_times": {"this_property": ["r²SCAN single point with electric field gradients, 2 runs (10 atoms): 24 s (756 k-points) and 55 s (1,521 k-points) on 16 vCPUs (Intel Xeon).", "r²SCAN single point (10 atoms, 320 k-points): 30 s on 16 vCPUs (Intel Xeon).", "Together these used 29 vCPU-minutes."]}}